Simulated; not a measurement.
{"material": "amorphous Ga₄₈In₂₈Sn₂₄ oxide", "nominal_atomic_percent": {"Ga": 18.32, "In": 10.69, "O": 61.83, "Sn": 9.16}, "how_its_cells_were_made": "The learned potential PET-MAD-S 1.6 cooled 6 melts of about 99 atoms (starting temperature 3400 to 3900 K) at 74 to 85 K/ps, with its pressure corrected to DFT's, to 45% of their starting temperature, and then to 300 K in a few ps. VASP, in r²SCAN+rVV10 without spin, then relaxed each glass's atoms and volume at 0 K. Springs kept the hot anions from pairing. So fast a quench leaves more disorder than a real glass has, and the composition may really crystallise or unmix.", "cell": "Number 4 of 6. One cell's values scatter about the glass's.", "atoms_in_the_cell": {"Ga": 18, "In": 10, "O": 60, "Sn": 9}, "structure": {"method": "A learned potential's quench, last relaxed in r²SCAN+rVV10 by our DFT code.", "cubic_cell_side_angstrom": 10.652, "positions_angstrom": {"Ga": [[3.85, 7.98, 8.06], [3.12, 5.98, 1.45], [5.49, 8.09, 0.46], [8.52, 8.8, 3.56], [2.91, 10.56, 7.1], [2.94, 3.53, 7.68], [10.32, 2.32, 6.74], [4.64, 3.53, 10.55], [9.44, 3.64, 0.68], [10.4, 0.49, 1.67], [5.83, 6.02, 8.7], [7.19, 5.56, 0.62], [2.47, 9.8, 2.39], [5.13, 1.52, 8.26], [9.98, 2.76, 3.76], [7.02, 1.23, 0.63], [8.13, 0.44, 8.43], [3.49, 1.63, 4.99]], "In": [[8.76, 5.12, 8.15], [8.89, 5.53, 4.62], [5.87, 6.95, 3.33], [2.67, 2.41, 1.89], [8.49, 8.43, 9.85], [0.25, 10.2, 4.69], [0.29, 6.97, 2.03], [3.94, 0.17, 10.57], [7.14, 2.9, 6.06], [7.93, 8.02, 6.64]], "O": [[1.29, 2.58, 7.56], [9.78, 1.16, 8.07], [5.56, 9.81, 0.99], [8.09, 0.17, 10.29], [9.03, 3.63, 6.72], [10.18, 8.56, 8.52], [6.79, 1.16, 2.48], [3.76, 1.68, 6.86], [5.76, 3.71, 4.67], [6.48, 4.57, 7.26], [1.7, 10.49, 8.53], [6.94, 5.28, 2.44], [4.2, 6.49, 4.53], [10.19, 1.53, 5.09], [1.79, 6.77, 0.41], [8.51, 4.9, 10.21], [2.87, 4.29, 0.66], [4.65, 6.45, 7.36], [1.75, 6.39, 5.77], [2.51, 1.78, 10.51], [7.56, 9.4, 8.13], [5.53, 1.69, 10.29], [9.21, 7.08, 3.25], [0.09, 4.34, 4.42], [2.57, 2.92, 3.91], [1.31, 0.6, 2.66], [10.61, 5.01, 1.21], [7.52, 6.8, 8.43], [3.78, 0.62, 2.09], [2.55, 9.34, 0.56], [10.18, 8.27, 0.54], [2.08, 5.9, 2.98], [1.33, 8.55, 3.34], [4.42, 3.19, 8.73], [5.16, 0.99, 4.6], [6.86, 1.52, 7.56], [0.13, 0.14, 10.6], [6.94, 6.47, 5.19], [2.22, 0.3, 5.34], [7.23, 7.44, 0.58], [8.24, 3.43, 4.08], [10.64, 5.86, 8.65], [7.68, 3.01, 1.04], [4.37, 10.48, 8.56], [3.43, 4.22, 6.01], [0.03, 3.22, 9.96], [5.69, 5.08, 10.27], [4.65, 6.93, 1.63], [9.52, 10.18, 2.91], [6.69, 8.86, 3.37], [8.88, 9.26, 5.3], [1.05, 8.78, 6.02], [2.48, 4.97, 8.68], [3.73, 8.93, 6.48], [5.0, 7.69, 9.44], [4.82, 3.29, 1.79], [3.86, 9.07, 3.5], [9.45, 6.51, 6.41], [10.11, 2.34, 1.99], [2.09, 7.81, 8.55]], "Sn": [[2.7, 8.07, 4.9], [5.39, 10.43, 3.05], [6.55, 3.25, 2.8], [1.02, 8.93, 9.92], [1.16, 5.03, 10.1], [0.86, 1.5, 9.31], [2.07, 4.78, 4.6], [0.55, 7.25, 7.27], [5.2, 5.31, 5.85]]}}, "density": {"method": "The volume that VASP's r²SCAN+rVV10 gave after the learned potential's quench.", "known_error": "It was 4% from the measured density (root mean square) in 45 oxide glasses and dense films.", "g_per_cm3": 6.09}, "thermal_conductivity": {"method": "Calculated by the harmonic theory of Allen and Feldman, in r²SCAN+rVV10 without spin, by our plane-wave PAW DFT code. That relaxed the cell's atoms again at its volume, to 0.003 eV/Å, and found its force constants by perturbation theory, at 500 eV and Γ. They were interpolated to 4×4×4 wavevectors, with the long-ranged forces of the Born charges. A mode's diffusivity sums its couplings to the others by the heat flux, and we gave that sum's delta function a Gaussian's standard deviation of 1.1 meV, which is four spacings of the lower half of the modes. The modes have Bose–Einstein statistics, and the structure is frozen at every temperature. Anharmonicity, the long free paths of sound waves, any electrons' heat and a film's interfaces are left out.", "known_error": "It usually reads low, and it failed its check on films. For about 55 bulk oxide glasses at room temperature, it gave a median 0.8 of the measured value, and 0.65 to 1.1 for eight in ten. About a quarter of those were measured as diffusivities, which we multiplied by our own heat capacities. For 19 oxide and nitride films the median was 0.8 too, but that range was 0.5 to 1.6, and it predicted the changes between one laboratory's films no better than assuming none. In–Zn and In–Ga–Zn oxides read 0.45 to 0.75, and no oxide of Hf or Zr could be checked. Other temperatures are nearly unchecked, and the cold values can be much lower still, as Si₃N₄'s was at 100 K.", "cautions": ["Some of these results are doubtful; see the notes after them."], "at_300_k_w_per_m_k": 0.827, "along_x_y_and_z_at_300_k_w_per_m_k": [0.787, 0.808, 0.886], "by_temperature_w_per_m_k": {"100 K": 0.457, "150 K": 0.607, "200 K": 0.708, "250 K": 0.778, "300 K": 0.827, "400 K": 0.887, "500 K": 0.92, "600 K": 0.94}, "notes_on_the_results": {"cautions": ["In this cell, the Bragg reflections are near or over our limit for a glass, so there may be some crystalline order."]}}, "dielectric_response": {"method": "Perturbation theory in r²SCAN+rVV10 by our DFT code, on a shifted 2×2×2 mesh, with the ions' part from the harmonic modes at Γ. One soft mode can dominate that part in a cell.", "known_error": "These weren't themselves checked against measurements. In 356 oxide cells both constants were a median 2% above those of a method in VASP, whose static constant erred by about 25% against measured oxides. That one was 1.6 to 1.8 times too high for five of nine films with much La or Zr, and only 0.4 to 0.6 of the four highest measured constants, those of Nb₂O₅, SrTa₂O₆, LaLuO₃ and a bismuth borate.", "electronic_dielectric_constant": 4.03, "static_dielectric_constant": 12.8, "mean_born_charges_e": {"Ga": 2.96, "In": 3.29, "O": -2.05, "Sn": 4.1}}, "run_times": ["r²SCAN+rVV10 relaxation, perturbation theory with a field and Allen–Feldman sums in our DFT code (97 atoms): 641 s on 16 vCPUs (AMD EPYC)."]}